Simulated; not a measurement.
{"formula": "ZnMnGa4Se8", "space_group": "P-4", "property": "lattice thermal conductivity", "of": {"temperature_K": 600}, "method": {"name": "the phonons' Boltzmann equation with three-phonon, four-phonon and isotope scattering but none by spins, and wave-like tunnelling between branches, on forces from r²SCAN+rVV10", "program": "The DFT code, phono3py 4.13 and FourPhonon 1.3, with our own scripts for the force constants", "known_error": "In our test of r²SCAN near 300 K on 44 crystals that are bonded in three dimensions, it lay typically 13% above single crystals' measured values and 50% above polycrystals', and one in ten was off by a factor of 2. None of those was a metal or a magnet, or held hydrogen."}, "notes": ["The crystal is taken as perfectly ordered, and any mixing of its elements on one kind of site, as in a solid solution, would usually lower the conductivity, and greatly if their masses differ widely.", "The conductivity is a mean over directions, for the perfect lattice as it is at 0 K, whether or not that survives to this temperature.", "The force constants were fitted to the forces in 50 randomly displaced supercells, with Born charges found by perturbation theory with PBEsol+U, on the crystal as relaxed in that, with a U of 3.9 eV on Mn.", "The strongest bonds set the cubic forces' share, which says little of a loosely held atom.", "The carriers' medians are weighted by the heat that each mode carries, and that of the free path needn't be the product of the other two. These medians follow whichever modes still carry the heat, so more scattering can raise them.", "Branches are counted from the lowest at each wavevector.", "The phonons' mesh has 605 wavevectors, and a listed mode's share of the heat is that of all its equivalent wavevectors together. The modes nearest Γ also stand for the longer waves that the mesh misses, so their shares, and those of the lowest frequencies, depend on the mesh.", "Tunnelling between branches is in the conductivity, and is left out of the shares of the heat and of the medians.", "An element's sites are numbered in the order in which the structure lists them.", "The heat capacity and the diffusivity too are the vibrations' alone.", "Wavevectors q are in the reciprocal axes of the conventional cell.", "The remaining notes are on the crystal's structure and ground state.", "Without a U, the gap in r²SCAN+rVV10 of a compound with moments on an open d shell can be several times too narrow.", "r²SCAN+rVV10 can choose the wrong magnetic order, or give one to a crystal that really has none."], "values": {"conductivity_W_per_m_K": 3.1, "conductivity_by_axis_W_per_m_K": {"a": 2.9, "b": 2.9, "c": 3.7}, "isotopically_pure_conductivity_W_per_m_K": 3.2, "conductivity_in_100_nm_grains_W_per_m_K": 2.0, "conductivity_by_axis_within_one_100_nm_grain_W_per_m_K": {"a": 1.9, "b": 1.9, "c": 2.4}, "frequency_below_which_heat_is_carried_in_100_nm_grains_cm-1": {"50%": 44, "90%": 85}, "percent_of_heat_by_the_lowest_three_branches_in_100_nm_grains": 67, "lattice_thermal_diffusivity_mm2_per_s": 1.8, "isochoric_heat_capacity_MJ_per_m3_K": 1.69, "heat_carriers": {"median_free_path_nm": 48, "median_speed_km_per_s": 2.1, "median_lifetime_ps": 20, "percent_of_heat_capacity_that_carries_half_the_heat": 0.95}, "frequency_below_which_heat_is_carried_cm-1": {"50%": 37, "90%": 71}, "percent_of_heat_by_frequency_cm-1": {"0 to 20": 17, "20 to 30": 20, "30 to 40": 17, "40 to 50": 18, "50 to 60": 11, "60 to 70": 5, "70 to 80": 3, "80 to 90": 3, "90 to 100": 2, "over 100": 3}, "percent_of_heat_by_branch": {"1": 27, "2": 23, "3": 26, "4": 6, "5": 5, "6": 2, "7 to 42": 11}, "modes_that_carry_the_most_heat": [{"branch": 3, "at": "q = (1/11, 0, 1/5)", "equivalent_wavevectors": 8, "frequency_cm-1": 33, "speed_km_per_s": 3.8, "lifetime_ps": 29, "percent_of_heat": 3.8}, {"branch": 3, "at": "q = (1/11, 0, 0)", "equivalent_wavevectors": 4, "frequency_cm-1": 19, "speed_km_per_s": 3.5, "lifetime_ps": 64, "percent_of_heat": 3.6}, {"branch": 1, "at": "q = (1/11, 0, 0)", "equivalent_wavevectors": 4, "frequency_cm-1": 13, "speed_km_per_s": 2.4, "lifetime_ps": 110, "percent_of_heat": 3.1}, {"branch": 2, "at": "q = (1/11, 0, 0)", "equivalent_wavevectors": 4, "frequency_cm-1": 14, "speed_km_per_s": 2.5, "lifetime_ps": 100, "percent_of_heat": 2.9}, {"branch": 1, "at": "q = (1/11, 0, 1/5)", "equivalent_wavevectors": 8, "frequency_cm-1": 14, "speed_km_per_s": 1.8, "lifetime_ps": 93, "percent_of_heat": 2.5}, {"branch": 3, "at": "q = (0, 0, 1/5)", "equivalent_wavevectors": 2, "frequency_cm-1": 22, "speed_km_per_s": 3.6, "lifetime_ps": 55, "percent_of_heat": 2.0}, {"branch": 2, "at": "q = (1/11, 0, 1/5)", "equivalent_wavevectors": 8, "frequency_cm-1": 22, "speed_km_per_s": 2.6, "lifetime_ps": 33, "percent_of_heat": 2.0}, {"branch": 3, "at": "q = (1/11, 1/11, 0)", "equivalent_wavevectors": 4, "frequency_cm-1": 29, "speed_km_per_s": 3.6, "lifetime_ps": 35, "percent_of_heat": 1.9}], "heat_capacity_weighted_anharmonic_linewidth_percent_of_frequency": 1.9, "cubic_forces_at_classical_thermal_displacements_percent_of_harmonic": 25, "four_phonon_percent_of_heat_carrying_phonons_scattering": 14, "tunnelling_percent_of_conductivity": 5}, "structure": {"cell": {"a": 5.584, "c": 10.842}, "sites": [["Zn", "1a", 0, 0, 0], ["Mn", "1d", 0.5, 0.5, 0.5], ["Ga", "1b", 0, 0, 0.5], ["Ga", "1c", 0.5, 0.5, 0], ["Ga", "2g", 0, 0.5, 0.2478], ["Se", "4h", 0.2309, 0.2527, 0.6359], ["Se", "4h", 0.2423, 0.7345, 0.8678]], "relaxed_in": "r²SCAN+rVV10", "starting_structure": "a calculated one from the Materials Project"}, "ground_state": {"method": "r²SCAN+rVV10", "program": "dft", "energy_above_hull_meV_per_atom": 1, "magnetic_order": "antiferromagnetic"}, "notes_on_the_results": {"notes": ["The forces are those of the antiferromagnetic state that was calculated, at 0 K. Its spins then have less symmetry than the crystal, so the fit averages the force constants over their domains, and misses the harmonic forces by 0.8%. Heat that the spins carry is left out, and so is their scattering of phonons. That scattering would lower the lattice's part, above all where the spins are disordered. In our test at 300 K, MnF₂, MnO and MnTe, and NiO and Fe₂O₃ with a U, came out at 0.7 to 1.4 times their measured conductivities, but Cr₂O₃ at 3.4 times.", "The conductivity would be 17% higher without four-phonon scattering, and unchanged in the relaxation-time approximation.", "Our own correction for the longest sound waves, which phono3py's mesh samples poorly, gives 12% of the conductivity.", "The grains' walls are taken to scatter every phonon. The conductivity in grains includes 0.15 W/(m K) of tunnelling, which was calculated again with the walls' scattering added to the modes' widths. The values by axis within one grain include tunnelling.", "Tunnelling isn't calculated again for the mean values without four-phonon scattering and with one isotope of each element, but is held at 0.15 W/(m K).", "By the fitted force constants, the lowest optical mode at Γ is 62 cm⁻¹, moving the atoms mostly perpendicular to c, with 52% of its kinetic energy on Se (33% on Se1 and 19% on Se2), 22% on Ga, 15% on Mn and 11% on Zn; and the lowest mode of the waves that double the cell, at Z, is 37 cm⁻¹, moving the atoms mostly perpendicular to c, with 59% of its kinetic energy on Se (45% on Se2 and 14% on Se1), 27% on Ga (14% on Ga3 and 11% on Ga2) and 12% on Zn. Under 40 cm⁻¹ the fit can be off by tens of cm⁻¹, and can hide a weak instability. A mode can be low because its atoms are heavy, so these shares needn't show which atom is held most loosely.", "A separate calculation of its harmonic spectrum, by frozen waves, found no imaginary mode at its own wavevectors."]}, "run_times": {"this_property": ["Drawing of randomly displaced supercells: 2 s on 4 vCPUs (AMD EPYC).", "r²SCAN+rVV10 single point, 54 runs (spin-polarised): from 47 s (84 atoms, 3 k-points) to 2.9 min (140 atoms, 2×2×2 k-mesh) on 16 vCPUs, summing to 84 min.", "PBEsol+U single point (28 atoms, 16 k-points, spin-polarised): 41 s on 4 vCPUs (AMD EPYC).", "PBEsol+U single point (28 atoms, 64 k-points, spin-polarised): 43 s on 16 vCPUs (AMD EPYC).", "PBEsol+U relaxation (28 atoms, 16 k-points, spin-polarised, 5 steps): 28 s on 16 vCPUs (AMD EPYC).", "PBEsol+U single point with band energies, 2 runs (28 atoms, 64 k-points, spin-polarised): 47 s (bands at 5 k-points) and 85 s (bands at 50 k-points) on 16 vCPUs (AMD EPYC).", "PBEsol+U DFPT permittivity and Born charges with their ground state (28 atoms, 24 k-points, further k-points of its own for the field's response, spin-polarised): 4.6 min on 16 vCPUs (AMD EPYC).", "phono3py and FourPhonon, phonon Boltzmann transport with three-phonon scattering and randomly sampled four-phonon processes, after a fit of force constants to given forces (14 atoms, 605 three-phonon q-points): 4.4 min on 16 vCPUs (AMD EPYC).", "Together these used 26 vCPU-hours."]}}